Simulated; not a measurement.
{"formula": "BiNbO4", "space_group": "P-1", "property": "vacancy", "of": {"defect": "Bi vacancy", "site": ["Bi", "2i", 0.2651, 0.1219, 0.6282], "charge": 0}, "method": {"name": "r²SCAN supercell, relaxed in a fixed cell", "program": "dft", "known_error": "In 25 pure metals the vacancy's energy was 0.3 eV from the measured one on average and up to 1.1 eV off, and five vacancies other than O's in compounds with a gap were 0.2 to 1.1 eV too low; no alloy or metallic compound was checked, and of magnetic compounds only two oxides, whose O vacancies were 0.3 and 0.9 eV too high."}, "notes": ["It is in a supercell of 96 atoms that repeats every 11.1 Å.", "In the compound the chemical potential of Bi is at most its element's, and wherever it is lower, the vacancy costs less by as much.", "Only the neutral defect was calculated, though in a crystal with a gap a charged one may cost less.", "An element's sites are numbered in the order in which the structure lists them.", "The values leave out spin–orbit coupling.", "The remaining notes are on the crystal's structure and ground state.", "A real form can lie above another if it is made at high pressure or temperature. DFT can also misrank two forms, as r²SCAN puts rutile above anatase, and hcp Co above bcc.", "With spin–orbit coupling a gap in r²SCAN is usually too narrow, so it needn't be nearer the real one than the gap without."], "caution": "Some of these results are doubtful; see the notes after them.", "structure": {"cell": {"a": 5.543, "b": 7.651, "c": 7.973, "alpha": 77.79, "beta": 89.74, "gamma": 92.86}, "sites": [["Bi", "2i", 0.2169, 0.1667, 0.1264], ["Bi", "2i", 0.2651, 0.1219, 0.6282], ["Nb", "2i", 0.255, 0.6747, 0.1779], ["Nb", "2i", 0.2768, 0.6554, 0.6783], ["O", "2i", 0.0386, 0.8442, 0.6472], ["O", "2i", 0.0626, 0.4534, 0.7177], ["O", "2i", 0.0586, 0.894, 0.1765], ["O", "2i", 0.2011, 0.6704, 0.9515], ["O", "2i", 0.3434, 0.6808, 0.4472], ["O", "2i", 0.4209, 0.448, 0.2286], ["O", "2i", 0.4599, 0.1701, 0.8612], ["O", "2i", 0.4943, 0.104, 0.3219]], "relaxed_in": "r²SCAN", "starting_structure": "a measured one from the Crystallography Open Database"}, "values": {"formation_energy_with_its_atom_put_in_its_element_eV": 6.19, "the_same_with_no_atom_moved_eV": 8.82, "element_as": "rhombohedral Bi (space group R-3m)", "change_of_net_moment_muB": 1.0}, "ground_state": {"method": "r²SCAN", "program": "dft", "energy_above_hull_meV_per_atom": 8, "magnetic_order": "none"}, "notes_on_the_results": {"notes": ["Of the sites that DFT relaxed, the cheapest is Bi2.", "Relaxing moves the nearest atoms: 5 O by between 0.52 Å inwards and 0.23 Å outwards. The distances that shorten by 0.4 Å or more, to under 3.6 Å, are 1 O–O from 2.82 to 1.31 Å, 1 Bi–O from 2.97 to 2.56 Å, 1 Nb–O from 3.88 to 3.17 Å, 1 O–O from 3.19 to 2.75 Å and 1 O–O from 3.61 to 3.05 Å.", "The crystal's gap in r²SCAN is 3.05 eV, and the vacancy leaves 1.0 electrons in it, about 0.3 eV above the valence band, and 1.0 empty states in it, about 1.4 eV above the valence band.", "Many real oxides, nitrides and halides trap a hole on one or two anions beside a cation's vacancy, and a functional without exact exchange tends to spread it. So such a vacancy's empty levels may lie much deeper in the gap, and nothing here shows that it is a shallow acceptor.", "A learned potential (PET-OMat) gave DFT its first guesses. It also pushed the atoms around this vacancy to look for other minima, and the lowest that it reached in that way led DFT to the form that counts. Such a search can miss a still lower one. Eight further starting structures for DFT had a new bond between two of the vacancy's anions. Those gave no clearly lower form. Also relaxed: Bi1 from a pushed guess, 0.10 eV higher (its largest move is O's 1.14 Å and its shortest new contact is O–O at 1.30 Å); Bi2 from a starting structure with bonded anions, 0.25 eV higher (its largest move is O's 1.69 Å and its shortest new contact is O–O at 1.32 Å); Bi2 from a starting structure with bonded anions, 0.33 eV higher (its largest move is O's 1.18 Å and its shortest new contact is O–O at 1.33 Å); Bi1 from a starting structure with bonded anions, 0.42 eV higher; Bi2 from its first guess, 0.46 eV higher; Bi1 from a starting structure with bonded anions, 0.54 eV higher; Bi1 from a starting structure with bonded anions, 0.72 eV higher; Bi1 from its first guess, 0.73 eV higher; Bi1 from a starting structure with bonded anions, 0.83 eV higher; Bi2 from a starting structure with bonded anions, 0.90 eV higher.", "The remaining notes are on the crystal's structure and ground state.", "The crystal lies 8 meV per atom above another structure of this formula, a measured one (COD 1532718) in space group Pnna.", "Without spin–orbit coupling, a wide gap in r²SCAN of an oxide of Bi is typically within about 10% of the measured edge of absorption."]}, "run_times": {"this_property": ["The learned potential PET-OMat, relaxations of a supercell with a vacancy (95 atoms, 2 defect positions): 4.6 min on 16 vCPUs (AMD EPYC).", "r²SCAN relaxation in a fixed cell, 25 runs (4 k-points): from 45 s (96 atoms, 7 steps) to 2.1 min (95 atoms, spin-polarised, 10 steps) on 16 vCPUs (AMD EPYC), summing to 35 min.", "r²SCAN single point, 33 runs: from 10 s (24 atoms, 48 k-points) to 2.1 min (95 atoms, 12 k-points, spin-polarised) on 16 vCPUs (AMD EPYC), summing to 26 min.", "r²SCAN single point (24 atoms, 16 k-points): 13 s on 4 vCPUs (AMD EPYC).", "Together these used 18 vCPU-hours.", "Its runs, timed or not, include those on the perfect crystal, but not any shared ones behind its element's energy."]}}